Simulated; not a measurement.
{"formula": "ScZr2Zn2", "space_group": "Cmcm", "property": "plasma frequency and Fermi velocity", "method": {"name": "r²SCAN", "program": "The DFT code and BoltzTraP2 26.3.1", "known_error": "In our tests on 28 metals, its plasma frequencies missed the measured ones by 13% in the median and were mostly too high, most of all in the magnets Fe and FeSn, at 1.7 and 2.6 times the measured."}, "notes": ["BoltzTraP2 interpolated the bands from 1388 irreducible k-points. The sums over the Fermi surface are at 300 K, without spin–orbit coupling. The plasma frequency is Drude's, unscreened. All electrons are taken to have one mean free path λ, which isn't calculated. Correlations that make electrons heavier are left out."], "structure": {"cell": {"a": 3.313, "b": 24.751, "c": 4.743}, "sites": [["Sc", "4c", 0, 0.1475, 0.25], ["Zr", "4c", 0, 0.7668, 0.25], ["Zr", "4c", 0, 0.9549, 0.25], ["Zn", "4c", 0, 0.3635, 0.25], ["Zn", "4c", 0, 0.5524, 0.25]], "relaxed_in": "r²SCAN", "starting_structure": "a calculated one from the Alexandria database"}, "values": {"plasma_frequency_eV": 2.46, "rms_fermi_velocity_1e5_m_per_s": 2.61, "resistivity_times_mean_free_path_1e-16_ohm_m2": 23.1, "lowest_plasma_frequency_eV": 1.62, "highest_plasma_frequency_eV": 3.16, "resistivity_times_mean_free_path_along_best_axis_1e-16_ohm_m2": 14.7, "resistivity_times_mean_free_path_along_worst_axis_1e-16_ohm_m2": 46.2}, "ground_state": {"method": "r²SCAN", "program": "dft", "energy_above_hull_meV_per_atom": 29, "magnetic_order": "none"}, "notes_on_the_results": {"notes": ["The plasma frequency is 3.16 eV along a, 2.37 along c and 1.62 along b, with a root mean square of 2.46. On their own k-mesh, these sums have 0.66 states per eV and atom at the Fermi level.", "The resistivity times λ is 14.7 × 10⁻¹⁶ Ω m² along a, 25.2 along c and 46.2 along b, with a harmonic mean of 23.1."]}, "run_times": {"this_property": ["r²SCAN single point with band energies, 7 runs (10 atoms, 336 k-points): from 10 s (bands at 96 k-points) to 34 s (bands at 1,388 k-points) on 16 vCPUs (AMD EPYC), summing to 2.0 min.", "BoltzTraP2, band interpolation and Boltzmann transport, 4 runs (10 atoms, 8 bands): from 3 s (96 irreducible k-points) to 10 s (1,388 irreducible k-points) on 4 vCPUs (AMD EPYC), summing to 22 s.", "Together these used 34 vCPU-minutes."]}}